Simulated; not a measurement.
{"formula": "MgHfSn2", "space_group": "R-3m", "property": "Bader charges", "method": {"name": "r²SCAN, with Bader's analysis of the density", "program": "our DFT code", "known_error": "In our tests on over 100 crystals, our DFT code's and VASP's mean charges of an element differed by 0.01 e in the median, and by about 0.3 e at most, in perchlorates, where our DFT code's match a calculation with all the electrons."}, "notes": ["A Bader charge is not an oxidation state: in a salt it's usually smaller, and in an alloy it also counts how the atoms share the space.", "Our own script averages the atoms' charges, and gives any maximum of the density on a bond between two like atoms of a non-metal or metalloid to those atoms.", "Electrons between the atoms, as in an electride, count as an atom's unless the density has a maximum there.", "The values leave out spin–orbit coupling."], "values": {"mean_charges_e": {"Mg": 1.48, "Hf": 0.85, "Sn": -1.17}, "mean_basin_volumes_Å3": {"Mg": 7.7, "Hf": 19.1, "Sn": 32.0}}, "structure": {"cell": {"a": 3.333, "c": 28.289}, "sites": [["Mg", "3a", 0, 0, 0], ["Hf", "3b", 0, 0, 0.5], ["Sn", "6c", 0, 0, 0.2503]], "relaxed_in": "r²SCAN", "starting_structure": "a calculated one from the Alexandria database"}, "ground_state": {"method": "r²SCAN", "program": "our DFT code", "energy_above_hull_meV_per_atom": 143, "magnetic_order": "none"}, "run_times": {"this_property": ["Our DFT code, r²SCAN single point with Bader charges (4 atoms, 2,646 k-points): 30 s on 4 vCPUs (Intel Xeon)."]}}